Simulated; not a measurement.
{"formula": "Ti3P2S8", "space_group": "P-3m1", "property": "orbital make-up of the electronic states", "method": {"name": "r²SCAN+rVV10, with Löwdin's projections of the states", "program": "our DFT code", "known_error": "In our tests on 61 crystals, our DFT code and VASP agreed within 0.05 eV on a centre and 1 point on a share nine times in ten, but another choice of orbitals often changes a share by 10 to 60% of itself, and typically moves a centre by 0.1 eV, or by 0.3 for an early metal's d and 0.7 for a metal's p."}, "notes": ["Our DFT code projects the states on free atoms' orbitals, made orthogonal by Löwdin's method, and our own script averages over energy, so counts and shares are approximate.", "A shell's centre is the mean energy of the middle 80% of its filled states, over all its element's atoms, and its marks are the means around their 10% and 90% points. Its count includes its share of the bonds, so a formally empty shell has one too.", "Energies are from the Fermi level, and states are counted down to −17 eV. A shell may have gaps between its marks, so its centre is a mean and needn't be a level. Weight in a distant band can pull a mark far out, and the centre too.", "Densities of states are of both spins, and are converged to about 5%, except beside narrow peaks and in dips. Those at the Fermi level are averaged over about 0.1 eV, so beside a steep edge they take in its tail.", "The rest of the states lies in shells that aren't named, such as most elements' outer s, or in no orbital, as between the atoms. Most metals' empty p shells aren't projected on, so their neighbours' counts and shares take in part of that weight.", "The remaining notes are on the crystal's structure and ground state.", "Without a U, r²SCAN+rVV10 can turn an insulating sulfide or selenide with moments into a metal, as r²SCAN did GaV₄S₈ in our tests, though most such metals had no gap in HSE06 either.", "r²SCAN+rVV10 can give a metal moments that are too large, or that the real one lacks, and can choose the wrong order."], "values": {"filled_shells": {"Ti 3d": {"electrons_per_atom": 2.7, "centre_eV": -3.28, "lower_mark_eV": null, "upper_mark_eV": -0.2}, "P 3p": {"electrons_per_atom": 2.8, "centre_eV": null, "lower_mark_eV": null, "upper_mark_eV": -2.4}, "S 3p": {"electrons_per_atom": 4.5, "centre_eV": -4.14, "lower_mark_eV": -6.7, "upper_mark_eV": -2.1}}, "states_at_the_fermi_level_per_eV_per_atom": 0.3, "mean_states_per_eV_per_atom_in_ranges_from_the_fermi_level": {"−1.5 to 0 eV": 0.17, "−0.3 to 0 eV": 0.37, "0 to 0.3 eV": 0.48, "0 to 1.5 eV": 0.71}, "shares_at_the_fermi_level_percent": {"Ti 3d": 78, "S 3p": 10, "P 3p": 7, "the rest": 4}, "states_at_the_fermi_level_per_eV_per_atom_of_its_element": {"Ti 3d": 1.03, "P 3p": 0.14, "S 3p": 0.051}}, "structure": {"cell": {"a": 6.932, "c": 7.063}, "sites": [["Ti", "3e", 0.5, 0, 0], ["P", "2d", "1/3", "2/3", 0.3465], ["S", "2d", "1/3", "2/3", 0.8092], ["S", "6i", 0.1725, 0.8275, 0.2159]], "relaxed_in": "r²SCAN+rVV10", "starting_structure": "a calculated one from the Open Quantum Materials Database"}, "ground_state": {"method": "r²SCAN+rVV10", "program": "our DFT code", "energy_above_hull_meV_per_atom": 128, "magnetic_order": "ferromagnetic"}, "notes_on_the_results": {"notes": ["Part of P 3p lies far down, among the s bands, which pull its lower mark down to −14.4 eV, and can pull its centre too, which comes out at −6.73 eV, so neither is given as a value.", "Part of Ti 3d lies far down, among the s bands, which pull its lower mark down to −8.4 eV, so that isn't given as a value.", "Within 1.5 eV of the Fermi level the density of states, per eV and atom and averaged over about 0.1 eV, is highest (1.30) at +1.15 eV. It stays above half of that from +0.93 to +1.38 eV. Within 1.5 eV of the Fermi level it is lowest (0.002) at −0.80 eV."]}, "run_times": {"this_property": ["Our DFT code, r²SCAN+rVV10 single point with density of states (13 atoms, 180 k-points, 1,210-point k-mesh for the density of states, spin-polarised): 52 s on 16 vCPUs (AMD EPYC)."]}}